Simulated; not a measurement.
{"material": "Fm-3m MgO(100) on Fm-3m Au(100)", "what": "A dielectric film's permittivity, and the inverse capacitance of its ideal interface, calculated in r²SCAN+rVV10", "check_against_measurements": "The interface capacitance from this method failed its check against measurements, so it is only an ideal, abrupt interface's and shouldn't be taken for a real device's. On six measured capacitors it did worse than guessing, being about 60 m²/F too low for two of amorphous Al₂O₃, for which sapphire stood in, and from 7 too low to 9 too high for the others. The permittivities were far better than guessing, but also missed the bars that were set beforehand: the static one through a few crystals with soft modes, and the electronic one narrowly.", "cell": {"method": "Both lattices are from r²SCAN+rVV10 in VASP, and the electrode is strained to fit the film. This is the pair's smallest fit, whose faces needn't be those that would grow. The learned potential PET-MAD, with D3's dispersion, relaxed 32 placings and chose the endings and how the two lie. r²SCAN+rVV10 in our DFT code then relaxed the stack to 0.01 eV/Å, within any symmetry that it nearly had, and with the electrode's last 3 Å held where that potential left it. The DFT runs have no spin. It wasn't searched for unstable modes, and nothing tests whether the two would react.", "film": {"bulk_lattice_lengths_A": [4.185, 4.185, 4.185], "atoms": 22, "thickness_between_outer_atoms_A": 21.1, "plane_at_the_interface_before_relaxing": "1 Mg and 1 O"}, "electrode": {"bulk_lattice_lengths_A": [4.112, 4.112, 4.112], "atoms": 5, "thickness_between_outer_atoms_A": 7.9, "plane_at_the_interface_before_relaxing": "1 Au", "strain_in_the_plane": "+1.8% and +1.8%"}, "shortest_distance_across": "2.62 Å, from the electrode's Au to the film's O"}, "definitions": "The permittivity is along the film's normal. For a film of thickness t, 1/C per area is t/(ε ε₀) plus this one interface's inverse capacitance, and a capacitor's other interface adds its own. t counts from where the film would begin if all its atoms had the density of its middle, and each Å by which that plane is moved into the film adds 11.29/ε m²/F. A negative value only means that the film acts thinner than t. The added oxide thickness is the same quantity in Å of SiO₂. The electrode's imperfect screening is included. A small part of that, the Fermi level's rise within its bands, was worked out from its levels outside the program. Here t counts from 1.57 Å above the electrode's highest atom. Our DFT code's own output counts t from the input's dielectric_boundary, midway between the two sides, and lacks that small part, so it prints another value.", "with_relaxed_ions": {"method": "r²SCAN+rVV10, on 9×9 k-points with 0.15 eV of Gaussian smearing. A charged sheet over the film draws in 3×10¹² electrons per cm², and the values come from a straight line through the potential's change in the film. The ions relax in its field, at 0 K, with the film free along its normal and in shear but clamped in its plane. Constant forces cancel those that the first relaxation left.", "program": "Our DFT code (PAW, 500 eV)", "known_error": "The permittivity was a median of 4% from measurements at room temperature, on 39 crystals, but four of the five measured above 30 came out 18 to 110% too high. The inverse capacitance failed its check, and in trials on about 40 stacks a thicker film, a tighter relaxation or an electrode's finer k-mesh moved it by up to 0.8 m²/F, but for one that then fell into another structure.", "errors_from_the_lines_bend_and_any_leak_alone": {"permittivity": 0.007, "inverse_capacitance_m2_per_F": 0.01}, "static_permittivity": 9.78, "inverse_interface_capacitance_m2_per_F": -1.1, "added_oxide_thickness_A": -0.4}, "with_frozen_ions": {"method": "r²SCAN+rVV10, on 9×9 k-points with 0.15 eV of Gaussian smearing. A charged sheet over the film draws in 3×10¹² electrons per cm², and the values come from a straight line through the potential's change in the film. The ions are frozen.", "program": "Our DFT code (PAW, 500 eV)", "known_error": "The permittivity was 5% too high on average, against 36 measured crystals. This inverse capacitance wasn't compared with measurements. A k-mesh twice as fine moved it by up to 0.3 m²/F on ten electrodes. VASP repeated it within 0.5 on five of the six stacks that had a value in both codes.", "errors_from_the_lines_bend_and_any_leak_alone": {"permittivity": 0.002, "inverse_capacitance_m2_per_F": 0.04}, "electronic_permittivity": 3.02, "inverse_interface_capacitance_m2_per_F": -0.9, "added_oxide_thickness_A": -0.3}, "bulk_crystal": {"method": "The dielectric response of the film's bulk crystal in r²SCAN+rVV10, along the film's normal, at 0 K and in a fixed cell", "program": "our DFT code", "known_error": "Against measurements, the electronic value was 5% too high on average (41 crystals). The static one was a median of 5% off (43), but up to 60% too high where a mode is soft, and over three times too high in rutile.", "pressure_at_this_lattice_GPa": 1.3, "static_permittivity": 9.38, "electronic_permittivity": 3.01}, "structure": {"about": "As relaxed above. The first 22 atoms are the film's.", "cell_in_the_plane_A": [[2.959, 0.0], [0.0, 2.959]], "symbols": "Mg O Mg O Mg O Mg O Mg O Mg O Mg O Mg O Mg O Mg O Mg O Au Au Au Au Au", "positions_A": "2.97 2.95 37.49; 1.49 1.47 37.53; 1.49 1.47 35.41; 2.97 2.95 35.41; 2.97 2.95 33.31; 1.49 1.47 33.31; 1.49 1.47 31.21; 0.01 -0.01 31.21; 2.97 2.95 29.11; 1.49 1.47 29.11; 1.49 1.47 27.01; 0.01 2.95 27.01; 0.01 -0.01 24.91; 1.49 1.47 24.91; 1.49 1.47 22.81; 2.97 -0.01 22.81; 0.01 -0.01 20.71; 1.49 1.47 20.71; 1.49 1.47 18.61; 0.01 2.95 18.60; 0.01 2.95 16.48; 1.49 1.47 16.51; 1.49 1.47 6.00; 0.01 2.95 7.97; 1.49 1.47 9.94; 0.01 2.95 11.93; 1.49 1.47 13.89"}, "run_times": ["structure search with the learned potential PET-MAD and D3 (27 atoms): 73 s on 16 vCPUs (Intel Xeon).", "r²SCAN+rVV10 relaxation of the stack in our DFT code (27 atoms): 38 s on 16 vCPUs (AMD EPYC).", "r²SCAN+rVV10 gating of the stack with frozen ions in our DFT code (27 atoms): 40 s on 16 vCPUs (AMD EPYC).", "r²SCAN+rVV10 gating of the stack with relaxed ions in our DFT code (27 atoms): 101 s on 16 vCPUs (AMD EPYC).", "r²SCAN+rVV10 dielectric response of the bulk crystal in our DFT code (2 atoms): 12 s on 16 vCPUs (AMD EPYC)."]}